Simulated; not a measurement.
{"formula": "NdGaO3", "space_group": "Pnma", "property": "sound speeds, the Debye temperature, and rough estimates of the thermal conductivity", "method": {"name": "Christoffel's equation for sound, starting from the crystal as relaxed in PBE+D3", "program": "dft", "run_in": "PBE+D3", "by_quantity": ["Debye temperature, longitudinal speed of sound, transverse speed of sound: PBE+D3, from the elastic constants"], "in_general": "The elastic constants, from strained cells in the ground state's own method, give the speeds and the Debye temperature. Cahill's model gives the conductivity of a glass, and Slack's formula a rough one for the crystal, with no scattering calculated and the anharmonicity guessed from Poisson's ratio. In our test on 51 measured crystals, with r²SCAN's elastic constants, Slack's was typically off by a factor of 2.6, either way. The ground state's own program gives the stresses. Our own scripts fit the elastic constants to them, and apply the published formulas.", "caveats": ["Our PAW files hold the 4f electrons of Nd in the core, as those of a trivalent ion, so its 4f moments and levels are left out unless a method treats that shell by name."]}, "structure": {"cell": {"a": 5.57, "b": 7.754, "c": 5.442}, "sites": [["Nd", "4c", 0.0504, 0.25, 0.4875], ["Ga", "4a", 0, 0, 0], ["O", "4c", 0.4795, 0.25, 0.5853], ["O", "8d", 0.2078, 0.5455, 0.7087]], "relaxed_in": "PBE+D3", "starting_structure": "a measured one from the Crystallography Open Database"}, "values": {"longitudinal_sound_speed_of_a_polycrystal_in_km/s": 6.12, "shear_sound_speed_of_a_polycrystal_in_km/s": 3.29, "Debye_mean_of_the_sound_speeds_in_km/s": 3.66, "highest_sound_speed_in_any_direction_in_km/s": 6.39, "lowest_sound_speed_in_any_direction_in_km/s": 2.93, "acoustic_impedance_of_a_polycrystal_in_MRayl": 45.3, "Debye_temperature_from_the_elastic_constants_in_K": 479, "least_lattice_thermal_conductivity_at_300_K_by_Cahill's_model_in_W/(m_K)": 1.15, "lattice_thermal_conductivity_at_300_K_by_Slack's_formula_in_W/(m_K)": 6.0}, "notes_on_the_results": {"notes": ["Sound, from the elastic constants by the DFT code's PBE+D3: in a polycrystal 6.12 km/s lengthwise and 3.29 in shear, from a bulk modulus of 170 GPa, a shear modulus of 80.1 GPa and a density of 7.40 g/cm³. Its acoustic impedance is 45.3 MRayl.", "The three waves' speeds in km/s are 5.53, 3.83 and 3.10 along a; 6.03, 3.83 and 3.57 along b; 6.26, 3.57 and 3.10 along c. Over all directions they range from 2.93 to 6.39.", "Debye temperature: 479 K, from a mean speed of 3.66 km/s, which is over the single crystal's directions and weights the slowest waves most.", "Cahill's model gives 1.15 W/(m K) at 300 K for the conductivity that its lattice would have as a glass, which is roughly the least that it could have.", "Slack's formula gives 6 W/(m K) at 300 K, for 20 atoms in the primitive cell and a Grüneisen parameter of 1.75, which is only guessed from Poisson's ratio, 0.30. No scattering of phonons was calculated."]}, "run_times": {"this_calculation": ["PBE+D3 relaxation in a fixed cell for the elastic constants, 6 runs (20 atoms, 72 k-points, 5 steps): 14 to 23 s each on 16 vCPUs, summing to 1.9 min.", "PBE+D3 relaxation in a fixed cell for the elastic constants (20 atoms, 72 k-points, 1 step): 12 s on 4 vCPUs (Intel Xeon).", "Together these used 31 vCPU-minutes."]}}